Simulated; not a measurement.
{"formula": "SrZnOS", "space_group": "Cmc2_1", "property": "lattice thermal conductivity", "of": {"temperature_K": 600}, "method": {"name": "the phonons' Boltzmann equation with three-phonon, four-phonon and isotope scattering, and wave-like tunnelling between branches, on forces from r²SCAN", "program": "The DFT code, phono3py 4.13 and FourPhonon 1.3, with our own scripts for the force constants", "known_error": "In our tests near 300 K, some in PBEsol, crystals that were too anharmonic for this method or had imaginary modes came out at 0.3 to 4 times the measured value."}, "notes": ["The crystal is taken as perfectly ordered, and any mixing of its elements on one kind of site, as in a solid solution, would usually lower the conductivity, and greatly if their masses differ widely.", "Wavevectors q are in the reciprocal axes of the conventional cell.", "The remaining notes are on the crystal's structure and ground state.", "The gap in r²SCAN is typically 20 to 30% too narrow, by our tests."], "caution": "Some of these results are doubtful; see the notes after them.", "values": {"conductivity_W_per_m_K": null}, "structure": {"cell": {"a": 3.917, "b": 13.339, "c": 5.969}, "sites": [["Sr", "4a", 0, 0.1511, 0], ["Zn", "4a", 0, 0.4325, 0.076], ["O", "4a", 0, 0.4454, 0.4052], ["S", "4a", 0, 0.1664, 0.4978]], "relaxed_in": "r²SCAN", "starting_structure": "a calculated one from the Open Quantum Materials Database"}, "ground_state": {"method": "r²SCAN", "program": "dft", "energy_above_hull_meV_per_atom": 9, "magnetic_order": "none"}, "notes_on_the_results": {"notes": ["The conductivity isn't settled, since in displacements as large as thermal motion's at 600 K the cubic forces are 30.4% of the harmonic ones, and we trust force constants of the lattice at rest only up to 30%. Its phonons' widths are on average 4.1% of their frequencies. The fitted force constants give no imaginary phonon.", "The solution itself came to 2.54 W/(m K), as a mean over directions. That and the figures below may be far off, and count as no values. In our tests, crystals that were too anharmonic mostly came out at 0.4 to 0.9 times their measured conductivities, but CuI at 4 times. The force constants were fitted to the forces in 178 randomly displaced supercells, with Born charges found by perturbation theory with r²SCAN.", "By direction, the solution came to 2.69 W/(m K) along a, 2.02 along b and 2.91 along c.", "The heat capacity is 2.05 MJ/(m³ K). In displacements as large as classical thermal motion's, the cubic forces are 30% of the harmonic ones. The strongest bonds set that figure, which says little of a loosely held atom. Over all the modes, most of which carry little heat, the phonons' widths are on average 4.1% of their frequencies. Four-phonon collisions make 13% of the scattering of those that carry the heat.", "Half of the heat is carried by phonons below 58 cm⁻¹, and nine tenths below 136, in a spectrum that reaches 604 and whose widest gap runs from 442 to 523. Half is carried by free paths of over 13 nm, in modes that hold 1.6% of the heat capacity. Half is carried by phonons that are faster than 2.3 km/s, and half by those that live longer than 4.9 ps. These medians follow whichever modes still carry the heat, so more scattering can raise them.", "By frequency, in steps of 25 cm⁻¹ from zero, the shares of the heat are 18, 25, 23, 17, 6, 4, 1, 1 and 1%, with 5% above 225. By branch, counted from the lowest at each wavevector, the first 6 carry 29, 20, 21, 9, 4 and 2%, and the other 18 together 14%.", "These are the 8 modes with the largest shares of the heat on this mesh of 1,350 wavevectors, each with its number of equivalent wavevectors, its frequency, speed and lifetime, and their joint share: branch 1 at q = (0, 1/5, 0), ×2, 13 cm⁻¹, 2.7 km/s, 140 ps, 2.7%; branch 1 at q = (1/15, 1/5, 1/9), ×8, 24 cm⁻¹, 2.4 km/s, 34 ps, 1.9%; branch 3 at q = (0, 1/5, 1/9), ×4, 41 cm⁻¹, 5.0 km/s, 14 ps, 1.9%; branch 2 at q = (0, 0, 1/9), ×2, 14 cm⁻¹, 2.3 km/s, 100 ps, 1.9%; branch 2 at q = (1/15, 1/5, 0), ×4, 19 cm⁻¹, 2.5 km/s, 58 ps, 1.8%; branch 1 at q = (1/15, 0, 0), ×2, 13 cm⁻¹, 2.3 km/s, 100 ps, 1.7%; branch 1 at q = (1/15, 1/5, 0), ×4, 18 cm⁻¹, 2.4 km/s, 57 ps, 1.7%; branch 1 at q = (0, 0, 1/9), ×2, 14 cm⁻¹, 2.2 km/s, 90 ps, 1.6%. The modes nearest Γ also stand for the longer waves that the mesh misses, so their shares, and those of the lowest frequencies, depend on the mesh.", "It would be 15% higher without four-phonon scattering, 1% higher with one isotope of each element, and 1% lower by relaxation times, which treat every collision as resisting the flow. Tunnelling between modes gives 7% of it, or 0.18 W/(m K), which is left out of the shares of the heat above. Our own correction for the longest sound waves, which phono3py's mesh samples poorly, gives 9% of the conductivity. In grains of 100 nm, whose walls scatter every phonon, it is 2.01 W/(m K), or 79% as much. That includes 0.19 W/(m K) of tunnelling, which was calculated again with the walls' scattering added to the modes' widths. Of the heat in those grains, tunnelling aside, half is carried below 69 cm⁻¹ and nine tenths below 152, and the lowest three branches carry 64%. With tunnelling, the conductivity within such a grain is 2.22 W/(m K) along a, 1.47 along b and 2.35 along c. Tunnelling isn't calculated again for the mean values without four-phonon scattering and with one isotope of each element, but is held at 0.18 W/(m K).", "By the fitted force constants, the lowest optical mode at Γ is 54 cm⁻¹, moving the atoms mostly along b, with 54% of its kinetic energy on Sr, 28% on Zn and 12% on S; and the lowest mode of the waves that double the cell, at q = (0, 0, 1/2), is 55 cm⁻¹, moving the atoms mostly along b, with 54% of its kinetic energy on Sr, 27% on Zn and 12% on S. A mode can be low because its atoms are heavy, so these shares needn't show which atom is held most loosely.", "At 600 K its phonons are strongly damped. Heat then also shifts their frequencies, which is left out, and can change the value by a third or more.", "A separate calculation of its harmonic spectrum, by frozen waves, found no imaginary mode at its own wavevectors.", "The remaining notes are on the crystal's structure and ground state.", "The crystal lies 9 meV per atom above another structure of this formula, one from OQMD in space group P6_3mc."]}, "run_times": {"this_property": ["Drawing of randomly displaced supercells: 1 s on 4 vCPUs (Intel Xeon).", "r²SCAN single point, 180 runs: from 6 s (24 atoms, 4 k-points) to 51 s (40 atoms, 2×2×2 k-mesh) on 4 vCPUs (Intel Xeon), summing to 62 min.", "r²SCAN single point, 2 runs (40 atoms, 10 k-points): 5 to 13 s each on 16 vCPUs.", "r²SCAN DFPT permittivity and Born charges with their ground state (8 atoms, 60 k-points, further k-points of its own for the field's response): 26 s on 4 vCPUs (Intel Xeon).", "phono3py and FourPhonon, phonon Boltzmann transport with three-phonon scattering and randomly sampled four-phonon processes, after a fit of force constants to given forces (8 atoms, 1,350 three-phonon q-points): 6.2 min on 16 vCPUs (AMD EPYC).", "Together these used 5.9 vCPU-hours."]}}